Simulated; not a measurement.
{"formula": "YFe6Zn6", "space_group": "Immm", "property": "orbital make-up of the electronic states", "method": {"name": "r²SCAN, with Löwdin's projections of the states", "program": "our DFT code", "known_error": "In our tests on 61 crystals, our DFT code and VASP agreed within 0.05 eV on a centre and 1 point on a share nine times in ten, but another choice of orbitals often changes a share by 10 to 60% of itself, and typically moves a centre by 0.1 eV, or by 0.3 for an early metal's d and 0.7 for a metal's p."}, "notes": ["Our DFT code projects the states on free atoms' orbitals, made orthogonal by Löwdin's method, and our own script averages over energy, so counts and shares are approximate.", "A shell's centre is the mean energy of the middle 80% of its filled states, over all its element's atoms, and its marks are the means around their 10% and 90% points. Its count includes its share of the bonds, so a formally empty shell has one too.", "In our tests against measurement (in arXiv:1505.05245 and arXiv:2007.11150), r²SCAN put the d states of Zn and Cd 1.6 to 3.2 eV too high.", "Energies are from the Fermi level, and states are counted down to −12 eV, or −17 for Y 4d and Zn 3d. A shell may have gaps between its marks, so its centre is a mean and needn't be a level. Weight in a distant band can pull a mark far out, and the centre too.", "Densities of states are of both spins, and are converged to about 5%, except beside narrow peaks and in dips. Those at the Fermi level are averaged over about 0.1 eV, so beside a steep edge they take in its tail.", "The rest of the states lies in shells that aren't named, such as most elements' outer s, or in no orbital, as between the atoms. Most metals' empty p shells aren't projected on, so their neighbours' counts and shares take in part of that weight.", "The d shell of Y is wide enough to take in part of the neighbours' states, so its weight in the filled states and at the Fermi level can be too high.", "The remaining notes are on the crystal's structure and ground state.", "r²SCAN puts the magnetic metals Cr, Fe and Co too low in energy beside many of their compounds, so one that has been made can seem unstable, most of all where that element is among its competing phases.", "r²SCAN can give a metal moments that are too large, or that the real one lacks, and can choose the wrong order."], "values": {"filled_shells": {"Y 4d": {"electrons_per_atom": 2.6, "centre_eV": -2.32, "lower_mark_eV": -6.0, "upper_mark_eV": -0.3}, "Fe 3d": {"electrons_per_atom": 6.8, "centre_eV": -2.49, "lower_mark_eV": -4.3, "upper_mark_eV": -0.6}, "Zn 3d": {"electrons_per_atom": 10.0, "centre_eV": -7.34, "lower_mark_eV": -7.7, "upper_mark_eV": -6.9}}, "states_at_the_fermi_level_per_eV_per_atom": 0.63, "mean_states_per_eV_per_atom_in_ranges_from_the_fermi_level": {"−1.5 to 0 eV": 0.82, "−0.3 to 0 eV": 0.7, "0 to 0.3 eV": 0.65, "0 to 1.5 eV": 0.57}, "shares_at_the_fermi_level_percent": {"Fe 3d": 56, "Y 4d": 14, "Zn 3d": 1, "the rest": 29}, "states_at_the_fermi_level_per_eV_per_atom_of_its_element": {"Y 4d": 1.11, "Fe 3d": 0.77, "Zn 3d": 0.016}}, "structure": {"cell": {"a": 4.944, "b": 8.61, "c": 8.709}, "sites": [["Y", "2a", 0, 0, 0], ["Fe", "4j", 0.5, 0, 0.2315], ["Fe", "8k", 0.25, 0.25, 0.25], ["Zn", "4g", 0, 0.3506, 0], ["Zn", "4h", 0, 0.2935, 0.5], ["Zn", "4i", 0, 0, 0.3447]], "relaxed_in": "r²SCAN", "starting_structure": "a calculated one from the Alexandria database"}, "ground_state": {"method": "r²SCAN", "program": "our DFT code", "energy_above_hull_meV_per_atom": 146, "magnetic_order": "antiferromagnetic"}, "notes_on_the_results": {"notes": ["Within 1.5 eV of the Fermi level the density of states, per eV and atom and averaged over about 0.1 eV, is highest (1.01) at −0.70 eV. Within 1.5 eV of the Fermi level it is lowest (0.40) at +0.85 eV."]}, "run_times": {"this_property": ["Our DFT code, r²SCAN single point with density of states (26 atoms, 112 k-points, 832-point k-mesh for the density of states, spin-polarised): 3.7 min on 16 vCPUs (Intel Xeon)."]}}